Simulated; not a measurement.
{"formula": "NaBF4", "space_group": "Cmcm", "property": "effective masses", "method": {"name": "r²SCAN without spin–orbit coupling or phonons, as the bare bands' conductivity masses, averaged over each edge's carriers at 300 K", "program": "The DFT code and BoltzTraP2 26.3.1", "known_error": "We have no test on bands as narrow as its holes', whose masses depend strongly on the functional, and whose real carriers often hop as small polarons, while in our tests the electrons' masses of 12 semiconductors were 8% off HSE06's."}, "notes": ["A carrier's mass is the harmonic mean over directions.", "The distance to the next band is the least at one k-point, among the states within 0.1 eV of the edge.", "Coordinates of k are in the reciprocal axes of the conventional cell.", "The remaining notes are on the crystal's structure and ground state.", "The gap of a halide in r²SCAN is typically 25 to 35% too narrow, by our tests."], "structure": {"cell": {"a": 6.772, "b": 6.082, "c": 6.77}, "sites": [["Na", "4c", 0, 0.1481, 0.25], ["B", "4c", 0, 0.6515, 0.25], ["F", "8f", 0, 0.213, 0.5824], ["F", "8g", 0.1679, 0.5174, 0.25]], "relaxed_in": "r²SCAN", "starting_structure": "a measured one from the Crystallography Open Database"}, "values": {"electron_mass_mₑ": 0.64, "electron_masses_by_direction_mₑ": {"along c": 0.63, "along b": 0.64, "along a": 0.64}, "electron_density_of_states_mass_mₑ": 0.63, "effective_density_of_conduction_states_at_300_K_per_cm3": 1.3e+19, "conduction_bottom_at": "Γ", "distance_to_the_next_conduction_band_eV": 2.94, "hole_mass_mₑ": 8.0, "hole_masses_by_direction_mₑ": {"along a": 5.2, "along b": 7.1, "along c": 23}, "hole_density_of_states_mass_mₑ": 12, "effective_density_of_valence_states_at_300_K_per_cm3": 1.1e+21, "valence_top_at": "zone-boundary point k = (1, 0, 0)", "distance_to_the_next_valence_band_eV": 0.0}, "ground_state": {"method": "r²SCAN", "program": "dft", "energy_above_hull_meV_per_atom": 0, "magnetic_order": "none"}, "run_times": {"this_property": ["r²SCAN single point with band energies, 2 runs (12 atoms, 72 k-points): 9 s (bands at 80 k-points) and 12 s (bands at 91 k-points) on 4 vCPUs (AMD EPYC).", "r²SCAN single point with band energies, 3 runs (12 atoms, 72 k-points): from 5 s to 11 s (both of those: bands at 320 k-points) on 16 vCPUs (AMD EPYC), summing to 26 s.", "BoltzTraP2, band interpolation and Boltzmann transport (12 atoms, 7 bands, 424 irreducible k-points): 6 s on 4 vCPUs (Intel Xeon).", "Together these used 8.7 vCPU-minutes."]}}